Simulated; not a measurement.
{"formula": "SnSe", "space_group": "Cmcm", "property": "orbital make-up of the electronic states", "method": {"name": "r²SCAN+rVV10, with Löwdin's projections of the states", "program": "our DFT code", "known_error": "In our tests on 61 crystals, our DFT code and VASP agreed within 0.05 eV on a centre and 1 point on a share nine times in ten, but another choice of orbitals often changes a share by 10 to 60% of itself, and typically moves a centre by 0.1 eV, or by 0.3 for an early metal's d and 0.7 for a metal's p."}, "notes": ["Our DFT code projects the states on free atoms' orbitals, made orthogonal by Löwdin's method, and our own script averages over energy, so counts and shares are approximate.", "A shell's centre is the mean energy of the middle 80% of its filled states, over all its element's atoms, and its marks are the means around their 10% and 90% points. Its count includes its share of the bonds, so a formally empty shell has one too.", "Energies are from the valence-band top, and states are counted down to −17 eV. A shell may have gaps between its marks, so its centre is a mean and needn't be a level. Weight in a distant band can pull a mark far out, and the centre too.", "The shares of the highest filled and the lowest empty state are means over any states that are degenerate with them. Those within 0.3 eV can differ, since a flatter band nearby can outweigh that state.", "The rest of the states lies in shells that aren't named, such as most elements' outer s, or in no orbital, as between the atoms.", "These states are calculated without spin–orbit coupling, which would split Se 4p and Sn 5p.", "The remaining notes are on the crystal's structure and ground state.", "A real form can lie above another if it is made at high pressure or temperature. DFT can also misrank two forms, as r²SCAN puts rutile above anatase, and hcp Co above bcc."], "caution": "The crystal's structure or ground state is in some doubt; see the notes after the results.", "values": {"filled_shells": {"Sn 5s": {"electrons_per_atom": 1.8, "centre_eV": -6.05, "lower_mark_eV": -9.2, "upper_mark_eV": -1.1}, "Sn 5p": {"electrons_per_atom": 1.8, "centre_eV": null, "lower_mark_eV": null, "upper_mark_eV": -1.3}, "Se 4p": {"electrons_per_atom": 4.5, "centre_eV": -3.05, "lower_mark_eV": -6.5, "upper_mark_eV": -1.0}}, "shares_within_0.3_eV_of_the_valence_band_top_percent": {"Se 4p": 53, "Sn 5s": 31, "Sn 5p": 13, "the rest": 3}, "shares_within_0.3_eV_of_the_conduction_band_bottom_percent": {"Sn 5p": 72, "Sn 5s": 14, "Se 4p": 7, "the rest": 7}, "shares_of_the_highest_filled_state_percent": {"Se 4p": 57, "Sn 5s": 33, "Sn 5p": 8, "the rest": 1}, "shares_of_the_lowest_empty_state_percent": {"Sn 5p": 77, "Sn 5s": 12, "Se 4p": 2, "the rest": 8}}, "structure": {"cell": {"a": 4.249, "b": 11.787, "c": 4.224}, "sites": [["Sn", "4c", 0, 0.1252, 0.25], ["Se", "4c", 0, 0.3547, 0.25]], "relaxed_in": "r²SCAN+rVV10", "starting_structure": "a measured one from the Crystallography Open Database"}, "ground_state": {"method": "r²SCAN+rVV10", "program": "our DFT code", "energy_above_hull_meV_per_atom": 20, "magnetic_order": "none"}, "notes_on_the_results": {"notes": ["Part of Sn 5p lies far down, among the s bands, which pull its lower mark down to −12.5 eV, and can pull its centre too, which comes out at −4.24 eV, so neither is given as a value.", "The remaining notes are on the crystal's structure and ground state.", "The crystal lies 20 meV per atom above another structure of this formula, one from the Materials Project in space group Pnma.", "In r²SCAN+rVV10, a gap as narrow as this crystal's is often half the real one, or less."]}, "run_times": {"this_property": ["Our DFT code, r²SCAN+rVV10 single point with density of states (4 atoms, 448 k-points, 2,548-point k-mesh for the density of states): 9 s on 16 vCPUs (AMD EPYC)."]}}